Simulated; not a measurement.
{"formula": "Cs2CuPuBr6", "space_group": "C2/m", "property": "effective masses", "method": {"name": "r²SCAN+rVV10 without spin–orbit coupling or phonons, as the bare bands' conductivity masses, averaged over each edge's carriers at 300 K", "program": "The DFT code and BoltzTraP2 26.3.1"}, "notes": ["A carrier's mass is the harmonic mean over directions.", "The distance to the next band is the least at one k-point, among the states within 0.1 eV of the edge.", "A density-of-states mass is that of one band with both spins which would hold as many carriers.", "The moments are held in their order, which a real crystal may have lost at 300 K. Another order, even of nearly the same energy, can halve or double a heavy mass.", "Values are capped at 50 mₑ. A heavier mass is only rough, and the interpolation's noise can make it far too light.", "In reality an actinide's 5f bands are much changed by spin–orbit coupling and by correlation, which are left out, so the figures for any edge that is made of them are only a rough guide.", "Coordinates of k are in the reciprocal axes of the conventional cell.", "The remaining notes are on the crystal's structure and ground state.", "r²SCAN binds monovalent Cu in halides too weakly against divalent Cu and the metal, by 0.3 to 0.5 eV for each Cu atom in our tests against measurement. So it makes the real CuCl, CuBr and CuI unstable, and halides with less Cu too stable.", "A partly filled 5f shell has several states in r²SCAN, and a calculation can end in one that is up to 0.1 eV per atom above the lowest, with another gap and another ranking of the magnetic orders. An order of the 5f electrons can distort a crystal far more here than it really does: in our tests it strained a cubic one by 3.5%.", "r²SCAN puts the filled 5f levels of plutonium too high and the empty ones too low, so the real gap may be much wider than r²SCAN's, as it was by 1.5 to 2 eV in our tests of three dioxides.", "With spin–orbit coupling a gap in r²SCAN+rVV10 is usually too narrow, so it needn't be nearer the real one than the gap without.", "r²SCAN+rVV10 can choose the wrong magnetic order, or give one to a crystal that really has none."], "caution": "Some of these results are doubtful; see the notes after them.", "values": {"electron_mass_mₑ": 13, "electron_masses_by_direction_mₑ": {"at 4° from [10−1]": 9.7, "at 30° from the normal to the ab plane": 14, "along b": 16}, "electron_density_of_states_mass_mₑ": 7.1, "effective_density_of_conduction_states_at_300_K_per_cm3": 4.8e+20, "conduction_bottom_at": "zone-boundary point k = (1, 0, 0)", "distance_to_the_next_conduction_band_of_its_spin_eV": 0.0, "distance_to_the_conduction_bottom_of_the_other_spin_eV": 1.65, "hole_mass_mₑ": 20, "hole_masses_by_direction_mₑ": {"along c": 7.3, "along b": "over 50", "along a": "over 50"}, "hole_density_of_states_mass_mₑ": 10, "effective_density_of_valence_states_at_300_K_per_cm3": 8.4e+20, "valence_top_at": "zone-boundary point k = (0.5, 0.5, −0.5)", "distance_to_the_next_valence_band_of_its_spin_eV": 0.21, "distance_to_the_valence_top_of_the_other_spin_eV": 0.33}, "structure": {"cell": {"a": 13.046, "b": 7.859, "c": 6.665, "beta": 91.18}, "sites": [["Cs", "4i", 0.3487, 0, 0.2273], ["Cu", "2a", 0, 0, 0], ["Pu", "2c", 0, 0, 0.5], ["Br", "4i", 0.1527, 0, 0.8183], ["Br", "8j", 0.1025, 0.2587, 0.2825]], "relaxed_in": "r²SCAN+rVV10", "starting_structure": "a calculated one from the Alexandria database"}, "ground_state": {"method": "r²SCAN+rVV10", "program": "dft", "energy_above_hull_meV_per_atom": 21, "magnetic_order": "ferromagnetic", "kind_of_order_is_decided_in_this_method": false}, "notes_on_the_results": {"notes": ["Holes, whose edge lies at the zone-boundary point k = (0.5, 0.5, −0.5): 7.34 mₑ along c, 150 along b and 250 along a, with a harmonic mean of 20.4. Their density-of-states mass, that of one band with both spins which would hold as many carriers as all their valleys do, is 10.4 mₑ. At the edge's own wavevector, the next band of its spin lies 0.24 eV lower. Among the states within 0.1 eV of the edge, that vertical distance falls to about 0.21 eV. The other spin's edge lies about 0.33 eV lower.", "The gap of these bands, 0.98 eV, is well under HSE06's, 3.04, so their edges may be other states than the real ones, or have other shapes.", "The remaining notes are on the crystal's structure and ground state.", "The crystal's relaxation began in space group P-3m1 with 10 atoms in the primitive cell, and didn't keep that symmetry.", "The ground state's moments on plutonium are the spins alone, without the orbital moments that spin–orbit coupling brings. The real moments on plutonium, and their order, may be quite different, or they may vanish.", "The magnetic order is undecided, since the lowest states are too close to rank with confidence."], "on_the_method": {"known_error": "We have no test on magnets or on bands as narrow as its electrons' and holes', whose masses depend strongly on the functional, and whose real carriers often hop as small polarons."}}, "run_times": {"this_property": ["r²SCAN+rVV10 single point with band energies, 4 runs (10 atoms, 135 k-points, spin-polarised): from 54 s (bands at 48 k-points) to 80 s (bands at 295 k-points) on 16 vCPUs (AMD EPYC), summing to 4.4 min.", "BoltzTraP2, band interpolation and Boltzmann transport (10 atoms, 7 bands, 303 irreducible k-points): 5 s on 4 vCPUs (Intel Xeon).", "Together these used 70 vCPU-minutes."]}}